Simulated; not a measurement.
{"formula": "TlAgPu2Cl8", "space_group": "P2/m", "property": "refractive index and optical absorption", "method": {"name": "r²SCAN+rVV10 by independent particles, moved to HSE06's gap, without excitons, local fields, phonons or spin–orbit coupling", "program": "dft", "known_error": "We have no test on magnets, and in our tests on 54 other crystals with direct gaps over 1.2 eV, it missed the refractive index measured below the gap by 3% on average."}, "notes": ["Spin–orbit coupling, which is left out, splits a partly filled f shell, and may change the gap and this spectrum markedly.", "The onsets share the error of HSE06's gap. We have no test on such magnets, and in our tests on four magnetic dioxides of actinides HSE06 missed the measured gap by 0.3 eV on average.", "Coordinates of k are in the reciprocal axes of the conventional cell.", "The remaining notes are on the crystal's structure and ground state.", "A partly filled 5f shell has several states in r²SCAN, and a calculation can end in one that is up to 0.1 eV per atom above the lowest, with another gap and another ranking of the magnetic orders.", "r²SCAN puts the filled 5f levels of plutonium too high and the empty ones too low, so the real gap may be much wider than r²SCAN's, as it was by 1.5 to 2 eV in our tests of three dioxides.", "With spin–orbit coupling a gap in r²SCAN+rVV10 is usually too narrow, so it needn't be nearer the real one than the gap without.", "r²SCAN+rVV10 can choose the wrong magnetic order, or give one to a crystal that really has none."], "caution": "Some of these results are doubtful; see the notes after them.", "values": {"refractive_index_at_long_wavelengths": 1.8, "electronic_permittivity": 3.23, "refractive_index_at_589_nm": 1.83, "refractive_index_at_589_nm_by_polarisation": {"at 42° from c": 1.77, "along b": 1.85, "at 46° from a": 1.87}, "birefringence_at_long_wavelengths": 0.09, "birefringence_at_589_nm": 0.101, "abbe_number": 37, "onset_of_direct_absorption_at_1_per_μm_eV": 3.67, "onset_above_band_gap_eV": 0.28, "onset_of_direct_absorption_at_10_per_μm_eV": 5.85, "direct_absorption_at_589_nm_per_μm": 0, "efficiency_of_an_ideal_solar_cell_0.5_μm_thick_by_direct_absorption_percent": 0.4}, "structure": {"cell": {"a": 6.625, "b": 8.619, "c": 6.25, "beta": 94.81}, "sites": [["Tl", "1a", 0, 0, 0], ["Ag", "1b", 0, 0.5, 0], ["Pu", "2l", 0.5, 0.2576, 0.5], ["Cl", "2m", 0.2721, 0, 0.6042], ["Cl", "2n", 0.2684, 0.5, 0.6325], ["Cl", "4o", 0.2657, 0.2802, 0.1329]], "relaxed_in": "r²SCAN+rVV10", "starting_structure": "a calculated one from the Alexandria database"}, "ground_state": {"method": "r²SCAN+rVV10", "program": "dft", "energy_above_hull_meV_per_atom": 98, "magnetic_order": "antiferromagnetic"}, "notes_on_the_results": {"notes": ["Every transition is moved up by 2.34 eV, which makes the least direct gap 3.43 eV, as in HSE06. The band gap in HSE06 is 3.39 eV, and without phonons nothing is absorbed between the two.", "The transition across r²SCAN+rVV10's least direct gap, at the zone-boundary point k = (0.5, 0, 0), is forbidden or nearly so: its Kane energy 2|p|²/m is under 0.01 eV. No transition at that point up to 3.0 eV higher has a mean Kane energy of 1 eV.", "Some polarisation reaches 1 per μm at 3.64 eV, and at 4.66 eV all of them do, a spread of 1.02 eV. The first polarisation lies at 19° from c and the last along b, 90° apart. In between, the strongest absorption falls back to 0.01 per μm, at 4.06 eV.", "Up to 10 eV, the mean ε₂, smoothed by 0.1 eV, has peaks of 0.42 at 4.6 eV and 2.5 at 6.4 eV.", "The shift exceeds the gap that it corrects, so the strength of the absorption near the edge is uncertain. Where that absorption is strong, the index is uncertain too, even at long wavelengths. In a magnet one shift for all transitions is crude, and those within an ion's own shell, which colour many such crystals, are missing. With Tl and Pu, spin–orbit coupling could lower the edge by anything from almost nothing to about 1.2 eV, and no value from this spectrum is corrected for that. If p, d or f levels of Tl and Pu form a band edge, spin–orbit coupling mixes them, which can brighten a weak or forbidden transition, though not one that parity forbids, and can shrink the spread between polarisations. r²SCAN+rVV10 misplaces the f levels of Pu, so the transitions from or to them are unreliable.", "The remaining notes are on the crystal's structure and ground state.", "The ground state's moments on plutonium are the spins alone, without the orbital moments that spin–orbit coupling brings. The real moments on plutonium, and their order, may be quite different, or they may vanish."]}, "run_times": {"this_property": ["HSE06 single point with band energies, 2 runs (12 atoms, 24 k-points, bands at 6 k-points, spin-polarised): 8.0 min each on 16 vCPUs (Intel Xeon).", "PBEsol+U single point, 2 runs (12 atoms, 8 k-points, spin-polarised): 37 to 51 s each on 4 vCPUs (Intel Xeon).", "PBEsol+U search for the lowest filling of the orbitals (12 atoms, 8 k-points, spin-polarised, light settings): 86 s on 4 vCPUs (Intel Xeon).", "r²SCAN+rVV10 single point with independent-particle optics, 2 runs (12 atoms, 108 k-points, spin-polarised): 74 s (1 k-point for the optics, 44 empty bands) and 14 min (87 empty bands, k·p interpolation between the k-points) on 16 vCPUs.", "Together these used 8.6 vCPU-hours."]}}